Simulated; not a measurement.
{"formula": "IrBr3", "space_group": "C2/m", "property": "dielectric response", "method": {"name": "r²SCAN perturbation theory for the field, and r²SCAN+rVV10 finite displacements for the vibrations, at 0 K", "program": "dft", "known_error": "In our tests against measurements, in r²SCAN, electronic permittivities over 5, in transition metals' compounds, were typically 16% too high (12 crystals), and static ones under 20 in those compounds were 13% off (10, mostly measured at room temperature)."}, "notes": ["The indices and the reflectance, at normal incidence, hold well below the gap and above the vibrations, and the polarisability is by Clausius and Mossotti's relation. A single permittivity is a mean over directions, and the single index and the reflectance follow from the mean electronic permittivity. The principal indices are listed lowest first, and the birefringence is their spread.", "Tensors have x along a and y in the plane of a and b, and a Born tensor is that of the atom at its site's listed position, with a row for each direction of the field. An element's sites are numbered in the structure's order.", "The listed frequencies are harmonic, at Γ and transverse, with each degenerate set given once. Stability away from Γ wasn't calculated.", "The values leave out spin–orbit coupling.", "The remaining notes are on the crystal's structure and ground state.", "In our tests on compounds of Rh, Ir, Pd, Pt or Au with oxygen or a halogen, the gap in r²SCAN+rVV10 was typically 30 to 50% narrower than HSE06's, which may itself be too wide."], "structure": {"cell": {"a": 6.35, "b": 11.003, "c": 6.318, "beta": 108.43}, "sites": [["Ir", "4g", 0, 0.1666, 0], ["Br", "4i", 0.2229, 0, 0.2334], ["Br", "8j", 0.2473, 0.3252, 0.2315]], "relaxed_in": "r²SCAN+rVV10", "starting_structure": "a calculated one from the Materials Project"}, "values": {"static_permittivity": 5.87, "electronic_permittivity": 5.46, "ionic_permittivity": 0.4, "refractive_index": 2.34, "principal_refractive_indices": [2.061, 2.464, 2.465], "birefringence": 0.404, "reflectance_below_the_gap": 0.161, "electronic_polarisability_Å3_per_formula_unit": 14.9, "static_permittivity_tensor": [[6.58, 0, -0.05], [0, 6.54, 0], [-0.05, 0, 4.47]], "electronic_permittivity_tensor": [[6.07, 0, -0.06], [0, 6.07, 0], [-0.06, 0, 4.25]], "born_charges_e": [{"site": "Ir", "mean": 1.23, "tensor": [[1.59, 0, 0.02], [0, 1.57, 0], [-0.01, 0, 0.55]]}, {"site": "Br1", "mean": -0.44, "tensor": [[-0.13, 0, -0.71], [0, -0.94, 0], [-0.35, 0, -0.25]]}, {"site": "Br2", "mean": -0.4, "tensor": [[-0.73, -0.33, 0.34], [-0.32, -0.31, -0.58], [0.18, -0.28, -0.15]]}], "infrared_active_frequencies_cm-1": [82, 111, 114, 188, 189, 208, 223, 224, 225], "permittivity_that_each_adds": [0.06, 0.06, 0.05, 0.01, 0.0, 0.0, 0.01, 0.1, 0.1], "other_optical_frequencies_cm-1": [81, 84, 101, 120, 139, 139, 189, 189, 212, 213, 215, 216], "highest_polar_longitudinal_frequency_cm-1": 230}, "ground_state": {"method": "r²SCAN+rVV10", "program": "dft", "energy_above_hull_meV_per_atom": 0, "magnetic_order": "none"}, "notes_on_the_results": {"notes": ["Light that passes straight through the layers has indices of 2.464 and 2.464, which differ by 0.000.", "For a field straight across the layers the static permittivity is 4.47. Of the 0.40 that the ions add to the mean permittivity, 0.10 comes from the vibration at 224 cm⁻¹ (kinetic energy 52% Br and 48% Ir), 0.10 from that at 225 cm⁻¹ (52% Br and 48% Ir) and 0.06 from that at 111 cm⁻¹ (95% Br). The polar vibrations' mean frequency, weighted by what each adds and taken over inverse squares, is 133 cm⁻¹.", "The lowest optical vibration's kinetic energy is 100% Br, and the highest one's 52% Br and 48% Ir.", "The structure's symmetry forbids piezoelectricity."]}, "run_times": {"this_property": ["r²SCAN+rVV10 finite-difference Γ-point phonons with their ground state (8 atoms, 80 k-points): 30 s on 16 vCPUs (AMD EPYC).", "r²SCAN DFPT permittivity and Born charges with their ground state (8 atoms, 80 k-points, further k-points of its own for the field's response): 17 s on 16 vCPUs (AMD EPYC).", "Together these used 13 vCPU-minutes."]}}